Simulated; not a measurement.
{"formula": "CaMoO4", "space_group": "I4_1/a", "property": "the optical frequencies, with the atoms that move in each", "method": {"name": "lattice dynamics at Γ, starting from the crystal as relaxed in HSE06+D3", "program": "our DFT code", "run_in": "HSE06+D3", "as_run": ["Our DFT code calculated the vibrations at Γ by perturbation theory in HSE06+D3, for the relaxed crystal. The force constants come from a coarser k-mesh than usual, and are corrected by the change that r²SCAN shows between the two."], "in_general": "The harmonic frequencies at the zone centre of the primitive cell are calculated in the ground state's own method and magnetic order, for a metal or an insulator. They leave out the longitudinal shift, anharmonicity and the rest of the zone, so they can't show that a crystal is stable. Against 15 or more crystals' measurements, r²SCAN's and HSE06's highest frequency was typically 2 or 3% off, more if soft. Our DFT code gives the force constants, or VASP the forces on displaced atoms, from which our own scripts take them. The scripts impose the crystal's symmetry and the acoustic sum rule, and find the modes."}, "notes": ["Our DFT code calculated the vibrations at Γ by perturbation theory in HSE06+D3, for the relaxed crystal. The force constants come from a coarser k-mesh than usual, and are corrected by the change that r²SCAN shows between the two."], "structure": {"origin_choice": 2, "cell": {"a": 5.181, "c": 11.296}, "sites": [["Ca", "4a", 0, 0.25, 0.125], ["Mo", "4b", 0, 0.25, 0.625], ["O", "16f", 0.15, 0.0075, 0.7096]], "relaxed_in": "HSE06+D3", "starting_structure": "a measured one from the Crystallography Open Database"}, "values": {"lowest_optical_vibration_at_Γ_in_cm⁻¹": 115, "highest_vibration_at_Γ_without_the_longitudinal_shift_in_cm⁻¹": 936}, "notes_on_the_results": {"notes": ["Optical vibrations at Γ in cm⁻¹, each with the element that has the largest share of its kinetic energy: 115 (72% Mo), 150 (×2, 61% Mo), 154 (×2, 95% O), 197 (×2, 84% Ca), 198 (66% Ca), 211 (×2, 75% Ca), 217 (100% O), 224 (92% Ca), 254 (81% O), 275 (100% O), 281 (×2, 88% O), 324 (×2, 86% O), 332 (100% O), 339 (96% O), 411 (96% O), 418 (×2, 94% O), 443 (100% O), 445 (96% O), 800 (83% O), 823 (×2, 79% O), 823 (×2, 77% O), 879 (78% O), 933 (100% O), 936 (100% O). In a polar crystal these are the transverse frequencies.", "Each element's frequency in cm⁻¹, if one of its atoms moved in every primitive cell, all in step, with the other atoms held, as a root mean square over sites and directions: Ca 204, Mo 407 and O 527. The root mean square of all the frequencies at Γ, with the three acoustic ones as zero, is 469 cm⁻¹."]}, "run_times": {"this_calculation": ["Our DFT code, HSE06+D3 DFPT Γ-point phonons with their ground state (12 atoms, 32 k-points): 17 min on 16 vCPUs (Intel Xeon).", "Our DFT code, r²SCAN DFPT Γ-point phonons with their ground state, 2 runs (12 atoms): 1.7 min (32 k-points) and 2.0 min (75 k-points) on 16 vCPUs (Intel Xeon).", "Together these used 5.6 vCPU-hours."]}}